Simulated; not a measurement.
{"property": "capture of carriers at a defect's level", "host": "orthorhombic Si₂N₂O", "formula": "Si2N2O", "space_group": "Cmc2_1", "defect": "Ti on a site of Si", "symbol": "Ti_Si", "level": "(-2/-3)", "method": "Every value is calculated by DFT, and not measured, in our plane-wave PAW DFT code. Each is under its method's name: the screened hybrid HSE06; DD-r²SCAN, which is r²SCAN with a share of 1/ε∞ = 0.311 of unscreened exact exchange; the middle-range hybrid HISS; or plain r²SCAN, whose gap is too narrow. The cell has 160 sites, on r²SCAN's lattice, with one mean-value k-point and smooth cutoffs centred on 510 eV (HSE06 and HISS) and 540 eV (DD-r²SCAN and r²SCAN). Each charge's start came from a search of many sites, shapes and spins in r²SCAN and HSE06. HSE06 relaxed those starts. To find two states that a downhill path joins, one charge's structure is then given the other charge and relaxed. Each method relaxed both states at those spins, and followed each along the line through the minima, with closed shells kept unpolarised. Lower electronic states were searched for at both minima's structures, and not at the other points. The points take a looser SCF tolerance than the default, which moved a test's energy by under 0.2 meV. Where the carrier leaves its orbital on the defect, the difference of the two curves is extended as a straight line. Levels have Kumagai and Oba's correction (Phys. Rev. B 89, 195205), and count from that method's own band edges. The ions beyond the cell are added, as a second vibration that a point charge displaces, to the relaxation energies, Huang–Rhys factors, light, barriers and cross-sections. Cross-sections follow Alkauskas, Yan and Van de Walle (Phys. Rev. B 90, 075202), on each method's anharmonic curves. All take HSE06's electron–phonon coupling with the bands within 26 meV of the edge, uncorrected for the cell's charge, and a point charge's Sommerfeld factor at HSE06's harmonic mean mass. That analysis is by our own code. There is no spin–orbit coupling, dispersion term, vibrational entropy or narrowing of the gap by vibrations.", "lab_check": {"result": "This kind missed most of the marks that were set before it was compared with measurements. Only its levels passed. The figures are HSE06's, mostly for Si, Ge and GaN, and no gate oxide or silicon nitride was checked.", "levels": "Passed in HSE06 and DD-r²SCAN, and missed in the other two. 55 of 57 were found, and missed by 0.13 eV on average (10% of the gap), and by up to 0.67. DD-r²SCAN's missed by 0.13, HISS's by 0.18 and r²SCAN's by 0.28. Differences within a host missed by 0.14 eV, which is 90% of their mean size, though those over 0.2 eV had the right sign in 93% of pairs. The only three in oxides (Ga₂O₃ and ZnO) were all about 0.4 eV too shallow (34 to 71% of their depth). HSE06's gaps of GaN and AlN are 8% too narrow, and the other hybrids' 5 to 16% too wide. Oxides' gaps may be further off.", "relaxation_energies": "Missed. 20 were too large by 0.17 eV on average (53% of the measured mean), as an offset and not a factor, and the other hybrids' were larger still. In GaN about 0.07 eV of that comes from how the measured ones are defined. Changes within a host were good to 28%, and those over 0.1 eV had the right sign in 96% of pairs. Ten phonon energies were 37% too low, largely as they leave out the ions beyond the cell.", "light": "Missed. All 16 energies were too low, by 0.45 eV on average (17%; DD-r²SCAN's missed by 12% and HISS's by 11%) and by up to 1.3 in ZnO, though changes over 0.2 eV within a host all had the right sign. Ten widths in GaN were within 11% on average, but their order was unreliable.", "cross_sections": "Missed badly. 30 of 44 got a value. The 16 that release under three times their relaxation energy were off by a median factor of 10, and by up to 10⁵. The other 14 were off by a median factor of about 6,000, and by up to 10¹⁰ or more, nearly all too low, as were all 7 at attractive centres.", "barriers": "Missed. The cross-sections' own had a value for only 11, which missed by 0.02 eV on average, or as much as their size. Of the 16 classical barriers on the curves, 8 were under 0.1 eV, and the rest were 0.12 to 2.3 eV. So a high barrier or a small cross-section here doesn't show that the real capture is slow."}, "known_error": "A random sample, of 69 levels of 25 defects, was repeated in HSE06 in a cell about twice as large, at one k-point. In gaps over 2 eV the levels moved by 0.3% of the gap on average, the relaxation energies by 1.5% of their mean and the barriers by 5% of theirs. In narrower gaps those were 1.3%, 7% and 27%, the last mostly in a few cases. Cross-sections typically moved under twofold, but at worst by over 10⁵ (in Ge). By the later, fuller set of those repeats, about one in nine distances between the minima, and one in seven Huang–Rhys factors, moved by 10% or more. Searching 26 crossings in all coordinates changed their barriers by about 20% of their mean, and lowered 5 by over 0.1 eV. In a small cell, VASP's HSE06 repeated 172 sums of the two relaxation energies to 0.3% of their mean in the wider gaps, and to 0.5% in the narrower. In one more it ended in another electronic state, and was 55% higher. A barrier that rests on an extended curve is rough. Searching 47 defects again, with three times the random moves, found a state that was over 0.1 eV lower at 5 of their 154 stable charges (3%), all in oxides.", "definitions": "Q is the mass-weighted distance along the straight line from the higher charge's minimum (x = 0) to the lower's (x = 1). A charge's relaxation energy is its energy at the other's structure above its own minimum. Its phonon energy is from the cell's curvature along Q about that minimum, and its Huang–Rhys factor counts the phonons in its relaxation. A barrier on the curves is the least classical energy at which the two states meet, with the carrier at its band's edge. Tunnelling or a crossing off the line can make a real activation energy far lower, and a repulsive centre's field adds to it. Marcus's is (released − λ)²/4λ, for the mean relaxation energy λ, where the two are within twofold. A capture is inverted if it releases more than the final charge's relaxation energy. Light's energies are vertical ones, between the level and that band's edge. They're given where they lie in the gap and both charges keep the carrier on the defect, and don't show that it glows. A width is at half height, for a Gaussian. It takes one vibration along the line for all those in the cell, and so is narrower than they would give wherever soft and stiff ones both take part. A cross-section is for direct capture by many phonons alone, into one final structure, and is the coefficient over √(3kT/m), with the density-of-states mass. It leaves out capture through excited or hydrogen-like states, other vibrations, Auger capture and light, so a real one can be far larger. The carrier is taken to be in its band, though many oxides trap holes by themselves. A host's atom between the sites, with an empty site beside it, has sometimes just swung aside by about 1 Å, with its bonds whole. A small v is a vacancy.", "notes_with_values_in_HSE06_unless_they_name_another_method": ["Some of these results are doubtful; see the notes after them."], "band_gap_eV": {"HSE06": 6.6, "DD-r²SCAN": 8.05, "HISS": 7.43, "r²SCAN": 5.63}, "level_above_valence_band_eV": {"HSE06": 3.89, "DD-r²SCAN": 4.86, "HISS": 4.46, "r²SCAN": 3.32}, "distance_between_the_minima_u½Å": {"HSE06": 1.66, "DD-r²SCAN": 1.69, "HISS": 1.7, "r²SCAN": 1.6}, "longest_move_of_an_atom_Å": {"HSE06": 0.24, "DD-r²SCAN": 0.25, "HISS": 0.25, "r²SCAN": 0.23}, "part_of_each_relaxation_energy_from_ions_beyond_the_cell_eV": 0.24, "states": [{"charge": -2, "net_spin_μB": 2, "structure_in_HSE06": "One Si lies between the sites, with 2 O at 1.61 to 1.65 Å and 2 N at 1.74 to 1.75 Å. One O lies between the sites, with 1 Si at 1.65 Å and 1 Ti at 1.92 Å. One Ti lies 0.47 Å from a 4-fold site of Si, with 1 O at 1.92 Å and 3 N at 2.03 to 2.05 Å. A 4-fold site of Si is empty, 1.05 Å from the Si, 2.70 Å from the O and 4.20 Å from the Ti. A 2-fold site of O is empty, 3.38 Å from the Si, 1.75 Å from the O and 1.27 Å from the Ti. The two empty sites are 4.42 Å apart.", "relaxation_energy_eV": {"HSE06": 1.09, "DD-r²SCAN": 1.2, "HISS": 1.22, "r²SCAN": 1.0}, "phonon_energy_meV": {"HSE06": 50, "DD-r²SCAN": 52, "HISS": 52, "r²SCAN": 49}, "Huang_Rhys_factor": {"HSE06": 19.0, "DD-r²SCAN": 20.0, "HISS": 21.0, "r²SCAN": 17.0}}, {"charge": -3, "net_spin_μB": 1, "structure_in_HSE06": "One O lies between the sites, with 1 Si at 1.63 Å and 1 Ti at 1.95 Å. One Ti lies 0.53 Å from a 4-fold site of Si, with 1 O at 1.95 Å and 3 N at 2.08 to 2.10 Å. A 2-fold site of O is empty, 1.84 Å from the O and 1.20 Å from the Ti. Those two atoms are 1.95 Å apart. Of the host's other atoms, these have drawn apart: Si–N from 1.73 to 2.76 Å.", "relaxation_energy_eV": {"HSE06": 1.25, "DD-r²SCAN": 1.35, "HISS": 1.37, "r²SCAN": 1.17}, "phonon_energy_meV": {"HSE06": 58, "DD-r²SCAN": 60, "HISS": 60, "r²SCAN": 57}, "Huang_Rhys_factor": {"HSE06": 19.0, "DD-r²SCAN": 20.0, "HISS": 21.0, "r²SCAN": 18.0}}], "electron_capture": {"reaction": "Ti_Si(-2) + e⁻ → Ti_Si(-3)", "centre": "repulsive", "energy_released_eV": {"HSE06": 2.7, "DD-r²SCAN": 3.18, "HISS": 2.97, "r²SCAN": 2.31}, "Marcus's_barrier_eV": {"HSE06": 0.5, "DD-r²SCAN": 0.71, "HISS": 0.55, "r²SCAN": 0.34}, "emitted_light_eV": {"HSE06": 1.45, "DD-r²SCAN": 1.83, "HISS": 1.61, "r²SCAN": 1.13}, "its_width_at_0_K_eV": {"HSE06": 0.7, "DD-r²SCAN": 0.72, "HISS": 0.72, "r²SCAN": 0.68}, "absorbed_light_that_frees_the_carrier_eV": {"HSE06": 3.79, "DD-r²SCAN": 4.38, "HISS": 4.19, "r²SCAN": 3.31}, "doubts_on_the_cross_section": "A point charge overstates the repulsion of so heavy or weakly screened a carrier.", "direct_multiphonon_cross_section_at_300_K_cm²": {"HSE06": 6.2e-24, "DD-r²SCAN": "under 1e-24", "HISS": 2.1e-24, "r²SCAN": 7.2e-23}, "in_HSE06": {"coupling_eV_per_u½Å": 0.056, "coupling_taken_at": "Ti_Si(-3)", "Sommerfeld_factor_at_300_K": 8.3e-07, "coefficient_at_300_K_cm³_per_s": 1.1e-16, "cross_section_cm²": {"150 K": "under 1e-24", "450 K": 1.3e-22}, "its_activation_energy_near_300_K_eV": 0.19}}, "hole_capture": {"reaction": "Ti_Si(-3) + h⁺ → Ti_Si(-2)", "centre": "attractive", "energy_released_eV": {"HSE06": 3.89, "DD-r²SCAN": 4.86, "HISS": 4.46, "r²SCAN": 3.32}, "barrier_rests_on_an_extended_curve_in": "DD-r²SCAN, HISS and r²SCAN", "barrier_on_the_curves_eV": {"HSE06": "not found, as too few points count", "DD-r²SCAN": "over 2.5", "HISS": "over 2.5", "r²SCAN": "1.6 to over 2.5, by where the extension begins"}, "Marcus's_barrier_eV": {"HSE06": 1.58, "DD-r²SCAN": "over 2.5", "HISS": 1.94, "r²SCAN": 1.15}, "emitted_light_eV": {"HSE06": 2.81, "DD-r²SCAN": 3.66, "HISS": 3.24, "r²SCAN": 2.32}, "its_width_at_0_K_eV": {"HSE06": 0.62, "DD-r²SCAN": 0.66, "HISS": 0.66, "r²SCAN": 0.59}, "absorbed_light_that_frees_the_carrier_eV": {"HSE06": 5.15, "DD-r²SCAN": 6.21, "HISS": 5.82, "r²SCAN": 4.49}, "doubts_on_the_cross_section": "An attractive centre often captures much faster through its hydrogen-like states.", "direct_multiphonon_cross_section_at_300_K_cm²": {"DD-r²SCAN": "under 1e-24", "HISS": "under 1e-24"}, "in_HSE06": {"coupling_eV_per_u½Å": 0.073, "coupling_taken_at": "Ti_Si(-2)", "Sommerfeld_factor_at_300_K": 120.0}}, "agreement_between_methods": {"the_level_lies": {"in the gap's upper half": "HSE06, DD-r²SCAN, HISS and r²SCAN"}, "the_lower_barrier_on_the_curves_is": {"the electron's": "DD-r²SCAN and HISS"}, "the_electron's_capture_is": {"inverted": "HSE06, DD-r²SCAN, HISS and r²SCAN"}, "the_hole's_capture_is": {"inverted": "HSE06, DD-r²SCAN, HISS and r²SCAN"}, "range_of_λ_among_the_hybrids_as_percent_of_its_mean": 10}, "atoms_in_HSE06": {"orbital_that_takes_the_carrier": "By Löwdin's projections at x = 0.5 and one k-point, which can make like atoms differ, it has 48% on Si2 (mostly p), 15% on Ti1 (mostly d), 7% on N9 (mostly p), 6% on N8 (mostly p) and 5% on N7 (mostly p), and 1% on the half of the atoms that is furthest from the defect.", "columns": "atom | place at x = 0, in Å from the defect's middle | move to x = 1, in Å | moments at x = 0 and 1, in μB | Bader charges likewise", "nearest_atoms": ["O1 | 0.43 -0.15 0.04 | -0.03 0.05 0.07 | 0.05 0.00 | -1.53 -1.54", "Ti1 | -0.38 -1.52 -1.05 | 0.07 0.01 0.01 | 1.05 0.86 | 1.88 1.88", "Si1 | -0.27 1.15 0.78 | -0.03 0.04 0.03 | 0.01 0.00 | 3.26 3.26", "O2 | 0.98 1.82 1.55 | -0.02 0.05 0.02 | 0.00 0.00 | -1.69 -1.69", "Si2 | 2.53 -1.85 -1.23 | -0.24 0.01 -0.01 | 0.45 0.03 | 2.41 1.81", "N1 | -1.02 2.03 -0.53 | -0.02 0.02 0.01 | 0.00 0.00 | -2.39 -2.40", "N2 | -1.48 0.62 1.92 | -0.03 0.02 0.02 | 0.00 0.00 | -2.40 -2.40", "N3 | -1.07 3.56 1.97 | -0.01 0.00 0.00 | 0.00 0.00 | -2.32 -2.32", "N4 | -2.09 -0.59 -0.47 | -0.01 0.01 0.00 | 0.03 0.02 | -2.23 -2.28", "N5 | -0.93 -1.93 -2.98 | 0.00 0.00 0.00 | 0.02 0.01 | -2.26 -2.27", "N6 | -0.95 -3.40 -0.46 | -0.01 0.01 0.00 | 0.02 0.02 | -2.26 -2.27", "N7 | 3.44 -0.60 -0.47 | -0.02 -0.02 -0.02 | 0.05 0.00 | -2.38 -2.38", "N8 | 2.84 -3.36 -0.45 | 0.02 0.00 -0.01 | 0.07 0.00 | -2.39 -2.40", "N9 | 2.89 -2.00 -2.90 | 0.02 -0.02 -0.01 | 0.08 0.00 | -2.38 -2.40", "Si3 | 2.49 -3.50 -3.67 | 0.01 0.01 0.01 | 0.01 0.00 | 3.24 3.23", "Si4 | 3.76 -4.61 -1.22 | 0.00 0.03 0.00 | 0.01 0.00 | 3.23 3.23"]}, "curves_in_HSE06": {"columns": "x | Q in u½Å | the cell's energy in eV above its own minimum, of Ti_Si(-2) | of Ti_Si(-3). Brackets mark a point that the curve leaves out, as one charge's electrons are changing their state there or before it, and a dash one that wasn't obtained.", "points": ["-1.90 | -3.15 | 2.568 | (6.404)", "-1.35 | -2.25 | 1.380 | 4.736", "-0.87 | -1.44 | 0.588 | 3.197", "-0.41 | -0.68 | 0.135 | 1.927", "0.00 | 0.00 | 0.000 | 1.013", "0.25 | 0.42 | 0.052 | 0.583", "0.50 | 0.83 | 0.210 | 0.265", "0.75 | 1.25 | 0.474 | 0.068", "1.00 | 1.66 | 0.844 | 0.000", "1.36 | 2.26 | 1.558 | 0.149", "2.08 | 3.46 | – | 1.414", "2.44 | 4.06 | – | 2.621"]}, "host_crystal": {"primitive_cell_Å": ["0.0000 0.0000 4.8559", "4.4423 2.7505 0.0000", "-4.4423 2.7505 0.0000"], "supercell_matrix": [[-2, 2, 1], [-2, -2, -1], [0, -2, 1]], "nearest_image_Å": 13.5, "means_over_directions_in_r²SCAN": {"optical_permittivity": 3.21, "static_permittivity": 5.98, "mean_longitudinal_optical_phonon_meV": 130}, "masses_of_one_band_and_valley_in_HSE06": {"electron": {"density_of_states": 0.46, "harmonic_mean": 0.46}, "hole": {"density_of_states": 2.3, "harmonic_mean": 2.3}}}, "notes_on_the_results": {"notes_with_values_in_HSE06_unless_they_name_another_method": ["This Ti_Si(-2) lies 1.88 eV above the lowest that was found at that charge, and so is metastable. The level between the two charges' lowest states is at 5.77 eV from the valence band's edge.", "Ti_Si(-2) is never the lowest charge (a negative U), by at least 0.35 eV: -1 and -3 are equal at 6.13 eV from the valence band's edge.", "At the other charge's structure Ti_Si(-2) has a lower electronic state than the one whose values are given: by 1.14 eV in r²SCAN (net spin 0 μB).", "In r²SCAN the range of the hole's barrier includes an extension from a point at which two orbitals seem to mix, which tends to be too high."]}, "run_times": ["HSE06 relaxation and search for lower electronic states in our DFT code, 4 runs (160 atoms): 23 to 129 s each on one H100.", "HSE06 in our DFT code: both charges' relaxations, the points of both curves, and the searches for lower electronic states (160 atoms): 278 s on one H100.", "HSE06 relaxation of the perfect supercell, and band edges in the primitive cell, in our DFT code (160 atoms): 15 s on one H200.", "HSE06 electron–phonon couplings with the band edges in our DFT code (160 atoms): 159 s on one H100.", "DD-r²SCAN in our DFT code: both charges' relaxations, the points of both curves, and the searches for lower electronic states (160 atoms): 340 s on one H100.", "DD-r²SCAN relaxation of the perfect supercell, and band edges in the primitive cell, in our DFT code (160 atoms): 26 s on one H200.", "HISS in our DFT code: both charges' relaxations, the points of both curves, and the searches for lower electronic states (160 atoms): 295 s on one H100.", "HISS relaxation of the perfect supercell, and band edges in the primitive cell, in our DFT code (160 atoms): 36 s on one H200.", "r²SCAN in our DFT code: both charges' relaxations, the points of both curves, and the searches for lower electronic states (160 atoms): 999 s on 32 vCPUs (AMD EPYC 9755).", "r²SCAN relaxation of the perfect supercell, and band edges in the primitive cell, in our DFT code (160 atoms): 18 s on 32 vCPUs (AMD EPYC)."]}